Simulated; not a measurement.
{"formula": "KNdW2O8", "space_group": "C2/m", "property": "Bader charges", "method": {"name": "r²SCAN, with Bader's analysis of the density", "program": "our DFT code", "known_error": "In our tests on ten compounds of lanthanides with 4f in the core, our DFT code's charge on the lanthanide was 0.03 to 0.08 e higher than VASP's, and no other element's differed by more."}, "notes": ["Sites are numbered by element in the order of the structure's list, and are given only where an element's atoms differ by 0.05 e or more.", "A Bader charge is not an oxidation state: in a salt it's usually smaller, and in an alloy it also counts how the atoms share the space.", "Our own script averages the atoms' charges, and gives any maximum of the density on a bond between two like atoms of a non-metal or metalloid to those atoms.", "The values leave out spin–orbit coupling.", "The remaining notes are on the crystal's structure and ground state.", "Nd is calculated as trivalent, with its 4f electrons held in the core, so their moment and levels are left out. Its PAW file is pslibrary's, regenerated with an added f projector that was set by agreement with VASP.", "The gap in r²SCAN is usually too narrow, but the 4f levels that are left out, above all Pr's and Tb's, can really lie inside a wide gap, and make the real one narrower still.", "The ground state's values with spin–orbit coupling are our DFT code's without it, plus the changes that VASP finds in r²SCAN, since our DFT code can't add it with our PAW files that hold 4f electrons in the core."], "structure": {"cell": {"a": 10.217, "b": 10.813, "c": 7.51, "beta": 126.16}, "sites": [["K", "4i", 0.1885, 0, 0.5253], ["Nd", "4g", 0, 0.1957, 0], ["W", "4h", 0, 0.3352, 0.5], ["W", "4i", 0.2996, 0, 0.0558], ["O", "4i", 0.0768, 0, 0.896], ["O", "4i", 0.4846, 0, 0.6584], ["O", "8j", 0.0453, 0.2359, 0.3553], ["O", "8j", 0.1695, 0.373, 0.0659], ["O", "8j", 0.2185, 0.3742, 0.736]], "relaxed_in": "r²SCAN", "starting_structure": "a measured one from the Crystallography Open Database"}, "values": {"mean_charges_e": {"K": 0.88, "Nd": 2.35, "W": 3.07, "O": -1.17}, "charges_of_unlike_sites_e": {"O1": -1.21, "O2": -1.26, "O3": -1.1, "O4": -1.11, "O5": -1.23}, "mean_basin_volumes_Å3": {"K": 18.8, "Nd": 16.1, "W": 9.1, "O": 14.3}}, "ground_state": {"method": "r²SCAN", "program": "our DFT code", "energy_above_hull_meV_per_atom": 0, "magnetic_order_without_4f_moments": "none"}, "run_times": {"this_property": ["Our DFT code, r²SCAN single point with Bader charges (24 atoms, 5×5×5 k-mesh): 18 s on 16 vCPUs (AMD EPYC)."]}}